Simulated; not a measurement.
{"fragment": "Ir(C2H4)(acac)", "formula": "IrC7H11O2", "abbreviations": {"acac": "acetylacetonate, C5H7O2"}, "face": "Ir(100)", "about": "Part of a network of reactions for the thermal atomic layer deposition of Ir on itself. The slab was cut from the crystal at rev-vdW-DF2's lattice (a = 3.859 Å), and is 7.7 Å thick, with its lowest 60% of atoms held. In rev-vdW-DF2 its surface energy is 22% above that of the lowest face that was tried, (111). In rev-vdW-DF2's tests of this slab with Cl, CO and an adatom, a finer k-mesh than the energies' moved an energy of adsorption by up to 0.009 eV (0.5%), a wider cell (where the site was the same) by 0.02 eV (0.9%), and more held layers by 0.06 eV (3.3%), where the percentages are of those energies' mean size. This face is as it was cut. A real clean Ir(100) takes on a denser, nearly hexagonal top layer, which many adsorbates undo, and which wasn't calculated.", "method": "Plane-wave PAW DFT. rev-vdW-DF2 made the structures and vibrations, from starts that learned potentials proposed, and r²SCAN+rVV10, optB88-vdW and RPBE are single points on those structures. optB88-vdW is close kin to rev-vdW-DF2, so their agreement shows little, and RPBE has no dispersion, so it binds large fragments too weakly. A star marks what is adsorbed. Each fragment is alone in its cell on a clean face, where a film that grows is crowded and rough. Energies are electronic, with no zero-point energy unless they say so. The slab is Ir125, with its lowest 75 atoms held, in a cell of 1.86 nm² by 25 Å, with a dipole correction. Its k-mesh is 2×2 shifted for structures and 3×3 shifted for energies, which are extrapolated from a Gaussian smearing of 0.2 eV. Each energy had a search for lower electronic states. rev-vdW-DF2's also tested for a magnet, and the other methods have spin only where it found one. Free molecules and solids were relaxed in rev-vdW-DF2 too, in cells and meshes of their own, and each method has one cutoff for them and the slab. Atoms count as bonded within 1.22 times the sum of their covalent radii plus 0.1 Å, and hollows of different stacking aren't told apart. Wavenumbers are with the slab held still, so by the reduced mass the stretch of a bond to one of its atoms is too low, by up to about half where that atom is much the lighter.", "search": "The learned potential PET-MAD relaxed 112 starts, which were made by docking it at random sites. It then tried 96 changes to the lowest. Another learned potential relaxed 144 more starts. DFT relaxed 4 of the proposed structures.", "known_errors": ["Against 9 binding energies of H, O and small molecules on Ru, Rh and Ir, derived from measurements, the mean absolute error was 0.33 eV (29% of the mean size) in rev-vdW-DF2, 0.49 (43%) in r²SCAN+rVV10, 0.33 (29%) in optB88-vdW and 0.29 (25%) in RPBE. In rev-vdW-DF2, all of them were too strong. RPBE's error is mostly that of NH₃ and two alkanes, which it binds too weakly or not at all. In rev-vdW-DF2, 7 differences between them of over 0.2 eV (0.61 on average) were 25% off, and 100% had the right sign. So rev-vdW-DF2 missed our pass mark (0.2 eV and 25%, with differences under 50% off and 85% right in sign). Trends between faces are barely tested. No measured case had a halogen, a precursor or a large ligand, or was on Mo or a compound.", "In all 26 whole reactions that were checked against tabulated enthalpies (of metal halides, carbonyls and RuO₄), all four methods put the way from the gaseous precursor to the film too far uphill, by a mean 1.6 to 1.9 eV a molecule (47% to 57% of the mean size). Their spread doesn't show this error, and how it's shared among the steps is unknown.", "A random 75 early fragments were searched again, about three times as hard and from another seed. In rev-vdW-DF2 that found a state over 0.1 eV lower (3% of a mean formation energy) in 6 of them, by at most 0.8 eV. The larger ones among them had had about 50 to 65 starts on PET-MAD, where later ones have 112."], "first_starts_that_became_something_else_on_PET-MAD": {"Ir(C2H4)* + acac*": 10, "IrH(CH2CH)(acac)*": 4, "IrH(CH3C(O)CC(CH3)O)(C2H4)*": 2, "IrH(CH2C)(acac)* + H*": 1, "others": 3}, "formation_energy_eV": {"reaction": "Ir(solid) + 7 CH4(g) + 2 H2O(g) → Ir(C2H4)(acac)* + 10.5 H2(g)", "rev-vdW-DF2": 5.01, "r²SCAN+rVV10": 5.33, "optB88-vdW": 4.88, "RPBE": 8.11, "range": "3.23 eV, 55% of their mean size (0.45 eV without RPBE)", "signs": "agree"}, "in_rev-vdW-DF2": {"bonded": "Ir to 4 Ir; C to 1 Ir (×2); O to 1 Ir (×2); C to 2 Ir", "bonds_to_the_slab_Å": {"Ir1–Ir(s)": [2.55, 2.62, 2.62, 2.7], "C12–Ir(s)": [2.17], "O13–Ir(s)": [2.06], "C14–Ir(s)": [2.33, 2.46], "C16–Ir(s)": [2.16], "O21–Ir(s)": [2.0]}, "own_bonds_Å": {"Ir1–C2": 2.09, "Ir1–C5": 2.15, "C2–C5": 1.43, "C8–C12": 1.51, "Ir1–O13": 2.29, "C12–O13": 1.39, "C12–C14": 1.47, "C14–C16": 1.49, "C16–C17": 1.51, "C16–O21": 1.36}, "bader_charge_e": -0.53, "bader_charges_e": {"Ir1": 0.28, "C2": -0.14, "C5": -0.1, "C8": 0.03, "C12": 0.45, "O13": -0.95, "C14": -0.13, "C16": 0.52, "C17": 0.03, "O21": -0.95}, "work_function_eV": {"clean": 5.81, "with_it": 4.93}, "d_band_centre_of_the_bonded_atoms_when_clean_eV": -2.03, "largest_move_of_a_slab_atom_Å": 0.13, "wavenumbers_cm-1": "47 82 94 99 122 127 133 139 152 166 196 234 243 252 282 327 345 389 415 436 467 498 549 592 623 680 783 786 813 861 891 924 933 971 972 993 1003 1063 1133 1157 1166 1178 1193 1329 1341 1344 1401 1407 1410 1417 1417 1452 2909 2916 2971 2982 2994 3018 3030 3032 3068 3068 3100", "poses_and_their_eV_above_it_on_the_structures_mesh": [["Ir to 4 Ir; C to 1 Ir (×2); O to 1 Ir (×2); C to 2 Ir", 0.0], ["Ir to 4 Ir; C to 1 Ir (×2); O to 1 Ir", 0.27], ["Ir to 4 Ir; C to 1 Ir (×2); O to 2 Ir", 0.29], ["Ir to 4 Ir; C to 1 Ir (×2); O to 1 Ir", 0.46]], "structure_Å": "Ir1 0.00 0.00 1.80; C2 0.44 -0.28 3.82; H3 1.14 0.49 4.17; H4 -0.49 -0.34 4.39; C5 0.93 -1.42 3.11; H6 0.37 -2.36 3.12; H7 2.01 -1.53 2.95; C8 -0.39 3.64 3.07; H9 -0.37 4.74 3.09; H10 0.61 3.28 2.77; H11 -0.62 3.26 4.08; C12 -1.42 3.13 2.09; O13 -1.47 1.74 2.03; C14 -2.72 3.83 2.02; H15 -2.70 4.82 2.46; C16 -4.06 3.19 2.07; C17 -5.04 3.78 3.06; H18 -4.81 3.39 4.07; H19 -4.99 4.88 3.08; H20 -6.06 3.47 2.80; O21 -4.15 1.84 1.98; Ir(s) -1.44 -1.47 0.05; Ir(s) -1.47 1.26 0.03; Ir(s) 1.30 -1.46 0.06; Ir(s) 1.34 1.28 0.05; Ir(s) -1.38 4.00 0.11; Ir(s) -4.21 4.02 0.08; Ir(s) -4.20 1.26 0.06"}, "run_times": ["a search for a fragment's poses with the learned potential PET-MAD (146 atoms): 2,030 s on 16 vCPUs (Intel Xeon).", "relaxations with a learned potential, and not DFT (146 atoms): 32 s on one shared H100.", "rev-vdW-DF2 relaxation of a slab, 5 runs (125 to 146 atoms): 186 to 1,558 s each on 16 vCPUs (AMD EPYC, Intel Xeon).", "a run of the DFT code that needed more memory, 2 runs (125 to 146 atoms): 450 to 818 s each on 16 vCPUs (Intel Xeon).", "rev-vdW-DF2 single point on a slab, with a search for lower electronic states, 2 runs (125 to 146 atoms): 433 to 863 s each on 32 vCPUs (AMD EPYC, Intel Xeon).", "r²SCAN+rVV10 single point on a slab, with a search for lower electronic states, 2 runs (125 to 146 atoms): 405 to 669 s each on 16 vCPUs (AMD EPYC).", "optB88-vdW single point on a slab, with a search for lower electronic states, 2 runs (125 to 146 atoms): 155 to 555 s each on 16 vCPUs (AMD EPYC, Intel Xeon).", "RPBE single point on a slab, with a search for lower electronic states, 2 runs (125 to 146 atoms): 185 to 231 s each on 16 vCPUs (AMD EPYC, Intel Xeon).", "rev-vdW-DF2 single point on a slab, with a search for lower electronic states (125 atoms): 291 s on 16 vCPUs (Intel Xeon).", "rev-vdW-DF2 force constants of an adsorbate by finite differences in the DFT code, 4 runs (146 atoms): 1,750 to 2,308 s each on 16 vCPUs (AMD EPYC, Intel Xeon)."]}